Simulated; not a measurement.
{"formula": "CuC10N4H4S4Cl2", "space_group": "P-1", "property": "lattice thermal conductivity", "of": {"temperature_K": 600}, "method": {"name": "the phonons' Boltzmann equation with three-phonon, four-phonon and isotope scattering but none by spins, and wave-like tunnelling between branches, on forces from r²SCAN+rVV10", "program": "The DFT code, phono3py 4.13 and FourPhonon 1.3, with our own scripts for the force constants", "known_error": "In our tests near 300 K, some in PBEsol, crystals that were too anharmonic for this method or had imaginary modes came out at 0.3 to 4 times the measured value."}, "notes": ["The forces are those of the antiferromagnetic state that was calculated, at 0 K. Heat that the spins carry is left out, and so is their scattering of phonons. That scattering would lower the lattice's part, above all where the spins are disordered. In our test at 300 K, MnF₂, MnO and MnTe, and NiO and Fe₂O₃ with a U, came out at 0.7 to 1.4 times their measured conductivities, but Cr₂O₃ at 3.4 times.", "An element's sites are numbered in the order in which the structure lists them.", "Wavevectors q are in the reciprocal axes of the conventional cell.", "The remaining notes are on the crystal's structure and ground state.", "r²SCAN binds monovalent Cu in halides too weakly against divalent Cu and the metal, by 0.3 to 0.5 eV for each Cu atom in our tests against measurement. So it makes the real CuCl, CuBr and CuI unstable, and halides with less Cu too stable.", "Without a U, the gap in r²SCAN+rVV10 of a compound with moments on an open d shell can be several times too narrow.", "r²SCAN+rVV10 can choose the wrong magnetic order, or give one to a crystal that really has none."], "caution": "Some of these results are doubtful; see the notes after them.", "structure": {"cell": {"a": 3.807, "b": 7.917, "c": 11.31, "alpha": 99.29, "beta": 97.78, "gamma": 91.88}, "sites": [["Cu", "1a", 0, 0, 0], ["C", "2i", 0.0601, 0.6605, 0.8576], ["C", "2i", 0.0787, 0.5326, 0.7607], ["C", "2i", 0.1336, 0.1565, 0.2717], ["C", "2i", 0.134, 0.2943, 0.3696], ["C", "2i", 0.4076, 0.0471, 0.4629], ["N", "2i", 0.0192, 0.4448, 0.3539], ["N", "2i", 0.0389, 0.1811, 0.1582], ["H", "2i", 0.1278, 0.6405, 0.9499], ["H", "2i", 0.1708, 0.4082, 0.7751], ["S", "2i", 0.2534, 0.9613, 0.3112], ["S", "2i", 0.2956, 0.2557, 0.5138], ["Cl", "2i", 0.3448, 0.1716, 0.9205]], "relaxed_in": "r²SCAN+rVV10", "starting_structure": "a measured one from the Crystallography Open Database"}, "values": {"conductivity_W_per_m_K": null}, "ground_state": {"method": "r²SCAN+rVV10", "program": "dft", "energy_above_hull_meV_per_atom": 293, "magnetic_order": "antiferromagnetic"}, "notes_on_the_results": {"notes": ["The conductivity isn't settled, since the calculation gives its phonons a mean width of 15.1% of their frequencies, counting none as over 100%, which is too wide for the method, whose limit is 8%. That width may be the method's error, since the crystal has stiff bonds, with phonons up to 3234 cm⁻¹, and where such bonds swing, as in a molecular ion, this method can overstate four-phonon scattering. Without four-phonon scattering, whose calculated rates are unsure once they are so high, the mean width would be 4.2%. The fitted force constants give no imaginary phonon.", "Much of the heat would pass by tunnelling between modes, which this method overestimates in a crystal of weakly bound layers, chains or molecules. The solution itself came to 0.91 W/(m K), as a mean over directions. That and the figures below may be far off, and count as no values. In our tests, crystals that were too anharmonic mostly came out at 0.4 to 0.9 times their measured conductivities, but CuI at 4 times. The force constants were fitted to the forces in 70 randomly displaced supercells, without the long-range forces of Born charges, for which the crystal's gap in r²SCAN+rVV10 is too narrow.", "By direction, the solution came to 0.39 W/(m K) along a, 1.12 along b and 1.26 along c, and its principal values are 0.24, 0.93 and 1.57. The lowest lies 22° from a. The lowest isn't settled, since much of it is tunnelling between modes, which this method overestimates across weakly bound layers or chains. The middle principal value, 0.93, may be too high, since 82% of it is tunnelling between modes, which this method overestimates across weakly bound chains or molecules.", "The heat capacity is 2.31 MJ/(m³ K). In displacements as large as classical thermal motion's, the cubic forces are 16% of the harmonic ones. The strongest bonds set that figure, which says little of a loosely held atom. Over all the modes, most of which carry little heat, the phonons' widths are on average 15.1% of their frequencies, and would be 4.2% without four-phonon scattering. Four-phonon collisions make 38% of the scattering of those that carry the heat.", "Half of the heat is carried by phonons below 33 cm⁻¹, and nine tenths below 132, in a spectrum that reaches 3234 and whose widest gap runs from 1569 to 3152. Half is carried by free paths of over 2.6 nm, in modes that hold 0.44% of the heat capacity. Half is carried by phonons that are faster than 1.9 km/s, and half by those that live longer than 1.3 ps. These medians follow whichever modes still carry the heat, so more scattering can raise them.", "By frequency, in steps of 20 cm⁻¹ from zero, the shares of the heat are 18, 38, 13, 6, 7, 5, 3, 4 and 1%, with 5% above 180. By branch, counted from the lowest at each wavevector, the first 6 carry 17, 26, 25, 4, 3 and 2%, and the other 69 together 23%.", "These are the 8 modes with the largest shares of the heat on this mesh of 325 wavevectors, each with its number of equivalent wavevectors, its frequency, speed and lifetime, and their joint share: branch 3 at q = (1/13, 0, 0), ×2, 22 cm⁻¹, 3.9 km/s, 4.6 ps, 5.0%; branch 1 at q = (1/13, 0, 0), ×2, 14 cm⁻¹, 3.0 km/s, 7.8 ps, 5.0%; branch 3 at q = (0, 0, 1/5), ×2, 31 cm⁻¹, 4.6 km/s, 3.3 ps, 4.3%; branch 3 at q = (0, 1/5, 0), ×2, 33 cm⁻¹, 3.2 km/s, 2.8 ps, 2.8%; branch 2 at q = (1/13, 0, 0), ×2, 16 cm⁻¹, 2.5 km/s, 6.0 ps, 2.6%; branch 2 at q = (1/13, 0, −1/5), ×2, 17 cm⁻¹, 2.7 km/s, 4.7 ps, 2.2%; branch 2 at q = (1/13, 1/5, 0), ×2, 25 cm⁻¹, 3.1 km/s, 3.2 ps, 2.1%; branch 3 at q = (0, 1/5, −1/5), ×2, 44 cm⁻¹, 4.3 km/s, 1.3 ps, 1.9%. The modes nearest Γ also stand for the longer waves that the mesh misses, so their shares, and those of the lowest frequencies, depend on the mesh. The four-phonon rates are sampled at random, so the lifetime and share of a mode that is scattered mostly that way can be far off.", "It would be 19% higher without four-phonon scattering, the same with one isotope of each element, and the same by relaxation times. Tunnelling between modes gives 80% of it, or 0.73 W/(m K), which is left out of the shares of the heat above. Our own correction for the longest sound waves, which phono3py's mesh samples poorly, gives 3% of the conductivity. In grains of 100 nm, whose walls scatter every phonon, it is 0.90 W/(m K), or 99% as much. That includes 0.73 W/(m K) of tunnelling, which was calculated again with the walls' scattering added to the modes' widths. Of the heat in those grains, tunnelling aside, half is carried below 37 cm⁻¹ and nine tenths below 138, and the lowest three branches carry 66%. Tunnelling isn't calculated again for the mean values without four-phonon scattering and with one isotope of each element, but is held at 0.73 W/(m K).", "By the fitted force constants, the lowest optical mode at Γ is 52 cm⁻¹, with 39% of its kinetic energy on S (29% on S2), 24% on Cu, 17% on Cl and 13% on C; and the lowest mode of the waves that double the cell, at q = (0, 1/2, 0), is 20 cm⁻¹, moving the atoms mostly along a, with 29% of its kinetic energy on S (19% on S1), 21% on Cu, 20% on C and 20% on Cl. Under 40 cm⁻¹ the fit can be off by tens of cm⁻¹, and can hide a weak instability. A mode can be low because its atoms are heavy, so these shares needn't show which atom is held most loosely.", "At 600 K its phonons are strongly damped. Heat then also shifts their frequencies, which is left out, and can change the value by a third or more. The widths and the four-phonon share may be too high, and the conductivity too low, since the crystal has stiff bonds, with phonons up to 3234 cm⁻¹, and where such bonds swing, as in a molecular ion, this method can overstate four-phonon scattering. Hydrogen's zero-point motion is large, and its effect on the force constants is left out. In our test, r²SCAN gave LiH 1.5 times its measured conductivity, and NaH 3 times a pressed pellet's.", "In its harmonic spectrum, by frozen waves, a mode at Γ or on the zone's boundary is too soft, beside the calculation's noise, to be sure of its frequency or that it's real."]}, "run_times": {"this_property": ["Drawing of randomly displaced supercells: 9 s on 4 vCPUs (Intel Xeon).", "r²SCAN+rVV10 single point, 74 runs (spin-polarised): from 74 s (150 atoms, 2×2×2 k-mesh) to 9.9 min (250 atoms, 16 k-points) on 16 vCPUs (AMD EPYC), summing to 4.4 h.", "phono3py and FourPhonon, phonon Boltzmann transport with three-phonon scattering and randomly sampled four-phonon processes, after a fit of force constants to given forces (25 atoms, 325 three-phonon q-points): 26 min on 16 vCPUs (AMD EPYC).", "Together these used 78 vCPU-hours."]}}